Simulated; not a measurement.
{"formula": "C9H13N3O5", "space_group": "P2_1", "property": "spin–orbit splittings at the band edges", "method": {"name": "r²SCAN with spin–orbit coupling", "program": "dft", "known_error": "In our tests on 11 semiconductors with no atom heavier than tellurium, r²SCAN's split-off energies were typically 5% under the measured ones (in Carrier and Wei, arXiv:cond-mat/0403409), while its gaps are usually too narrow, and its spin splittings have had only one test against measurement (Sakano et al., arXiv:1205.3005)."}, "notes": ["The bands, and so the gap, were made self-consistent with spin–orbit coupling, with no atom moved.", "The remaining notes are on the crystal's structure and ground state.", "In a crystal of molecules, the gap in r²SCAN+rVV10 was typically 35 to 45% narrower than by G₀W₀ in our tests."], "values": {"r²SCAN_gap_without_the_coupling_eV": 4.49, "r²SCAN_gap_with_the_coupling_eV": 4.49, "valence_top_at": "Γ", "conduction_bottom_at": "Γ", "valence_spin_splitting_meV": 0, "valence_spin_splitting_coefficient_α_eV_Å": "under 0.05", "conduction_spin_splitting_meV": 0, "conduction_spin_splitting_coefficient_α_eV_Å": "under 0.05"}, "structure": {"cell": {"a": 6.385, "b": 8.266, "c": 9.231, "beta": 94.33}, "sites": [["C", "2a", 0.0357, 0, 0.2169], ["C", "2a", 0.0422, 0.9579, 0.3607], ["C", "2a", 0.1128, 0.3946, 0.5409], ["C", "2a", 0.1449, 0.9245, 0.65], ["C", "2a", 0.2309, 0.8631, 0.7975], ["C", "2a", 0.2913, 0.6514, 0.2051], ["C", "2a", 0.329, 0.9439, 0.5546], ["C", "2a", 0.4018, 0.9811, 0.8599], ["C", "2a", 0.4376, 0.5143, 0.2508], ["H", "2a", -0.0005, 0.9505, 0.9052], ["H", "2a", 0.0939, 0.4936, 0.8645], ["H", "2a", 0.0768, 0.0455, 0.6632], ["H", "2a", 0.1237, 0.7036, 0.0221], ["H", "2a", 0.2121, 0.4944, 0.5071], ["H", "2a", 0.215, 0.3042, 0.5961], ["H", "2a", 0.1893, 0.6756, 0.2931], ["H", "2a", 0.2818, 0.1169, 1.0038], ["H", "2a", 0.3004, 0.7431, 0.7846], ["H", "2a", 0.348, 0.4026, 0.2667], ["H", "2a", 0.3845, 0.7593, 0.1877], ["H", "2a", 0.4143, 0.8287, 0.5462], ["H", "2a", 0.4852, 0.9231, 0.9545], ["O", "2a", -0.0085, 0.8189, 0.5835], ["O", "2a", 0.0709, 0.8456, 0.8938], ["O", "2a", 0.1729, 0.6059, 0.076], ["O", "2a", 0.309, 0.1279, 0.9006], ["O", "2a", 0.4638, 0.0655, 0.611], ["N", "2a", 0.2284, 0.0551, 0.1885], ["N", "2a", 0.242, 0.9904, 0.4112], ["N", "2a", 0.3565, 0.0472, 0.3056]], "relaxed_in": "r²SCAN+rVV10", "starting_structure": "a measured one from the Crystallography Open Database"}, "ground_state": {"method": "r²SCAN+rVV10", "program": "dft", "energy_above_hull_meV_per_atom": 297, "magnetic_order": "none"}, "notes_on_the_results": {"notes": ["Without the coupling, neither edge is a threefold level that lies clear of the other bands, so no split-off energy is given.", "Spins at the valence edge: the band's two branches lie within 1 meV of each other. Near Γ they have no splitting that is linear in k, or one with a coefficient under 0.05 eV Å.", "Spins at the conduction edge: the band's two branches lie within 1 meV of each other. Near Γ they have no splitting that is linear in k, or one with a coefficient under 0.05 eV Å.", "The remaining notes are on the crystal's structure and ground state.", "Its volume ends 5% smaller than in the measured structure from which it began. The calculation leaves out thermal and zero-point expansion."]}, "run_times": {"this_property": ["r²SCAN single point, 2 runs (60 atoms): 7 s (24 k-points) and 20 s (90 k-points) on 16 vCPUs.", "r²SCAN single point with band energies, 2 runs (60 atoms, 24 k-points): 14 s (bands at 17 k-points) and 38 s (bands at 56 k-points) on 16 vCPUs.", "r²SCAN+SOC single point with band energies (60 atoms, 24 k-points, with a search for the band edges over many further k-points): 85 s on 16 vCPUs (AMD EPYC).", "Together these used 44 vCPU-minutes."]}}